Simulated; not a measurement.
{"formula": "In2Te3", "space_group": "Cc", "property": "surface energy and band edges", "of": {"face": "(1 1 0)", "terminations": ["In, with Te at 0.83 Å beneath it as cut", "Te, with Te at 0.93 Å, In at 1.04 Å and In at 2.18 Å beneath it as cut"]}, "method": {"name": "r²SCAN+rVV10 on a slab, with HSE06 for the band edges that are marked so", "program": "dft", "known_error": "We haven't tested such a face's values against measurement."}, "notes": ["The surface stress is rough: in our test on one face of a metal, it went from 0.8 to 1.9 N/m with the mesh and the thickness.", "The cut breaks 5.2 In–Te (2.83 to 2.86 Å) bonds per nm², for the two new faces together.", "The slab's two sides differ, so its energy and stress are their means, and any pair of numbers is in the order of the terminations.", "The slab is bare and stoichiometric. A learned potential (PET-OMat) chose its cut and starting positions, from which r²SCAN+rVV10 relaxed it, with its middle held. A reconstruction may have been missed.", "The remaining notes are on the crystal's structure and ground state.", "Without spin–orbit coupling, a narrow gap in r²SCAN+rVV10 of a compound of Sb, Te, Hg or Tl can be too wide as well as too narrow.", "With spin–orbit coupling a gap in r²SCAN+rVV10 is usually too narrow, so it needn't be nearer the real one than the gap without."], "caution": "Some of these results are doubtful; see the notes after them.", "structure": {"cell": {"a": 13.137, "b": 7.614, "c": 8.373, "beta": 120.33}, "sites": [["In", "4a", 0, 0.0663, 0], ["In", "4a", 0.1612, 0.4068, 0.4978], ["Te", "4a", 0.0127, 0.4236, 0.1094], ["Te", "4a", 0.2194, 0.0806, 0.6531], ["Te", "4a", 0.3605, 0.3752, 0.1109]], "relaxed_in": "r²SCAN+rVV10", "starting_structure": "a calculated one from the Open Quantum Materials Database", "slab": {"atoms": 30, "thickness_A": 19.0, "surface_cell": {"a": 7.59, "b": 8.37, "gamma": 64.1}}}, "values": {"mean_surface_energy_J_per_m2": 0.48, "ionisation_energy_eV": null, "electron_affinity_eV": null, "mean_tensile_surface_stress_averaged_over_directions_N_per_m": 0.0, "outer_atoms_move_out_from_slab_middle_A": [{"In": -1.2}, {"Te": -0.16}]}, "ground_state": {"method": "r²SCAN+rVV10", "program": "dft", "energy_above_hull_meV_per_atom": 7, "magnetic_order": "none"}, "notes_on_the_results": {"notes": ["Once relaxed, the slab seems to have an electric field inside, which tilts its levels from one face to the other. So its levels are unreliable, and aren't given as values.", "Relaxing forms new In–Te bonds of 2.93 Å in place of severed ones.", "It moves In atoms by up to 2.2 Å, so the values are of a face that has rearranged, and may no longer end as it was cut.", "The slab has next to no gap, because its faces have states of their own or charge passes between them. Moments or a larger reconstruction could open a gap and lower the energy.", "The values leave out spin–orbit coupling, which takes the crystal's gap from 0.87 to 0.72 eV, and can move both band edges.", "Another cut of this face gives 0.41 J/m², as the mean of its two sides.", "The remaining notes are on the crystal's structure and ground state.", "The crystal lies 7 meV per atom above another structure of this formula, one from our own calculations in space group Cc too but with its atoms arranged differently."]}, "run_times": {"this_property": ["The learned potential PET-OMat, first guess at the structure, which DFT may not use (10 atoms): 9 s on 4 vCPUs (AMD EPYC).", "The learned potential PET-OMat, screening and relaxations of candidate slabs, 4 runs (at most 128 atoms): from 66 s (1 face) to 6.3 min (14 faces) on 16 vCPUs (AMD EPYC), summing to 10 min.", "r²SCAN+rVV10 single point, 33 runs: from 14 s (10 atoms, 120 k-points) to 8.5 min (100 atoms, 16 k-points, cell with vacuum) on 16 vCPUs (AMD EPYC), summing to 56 min.", "r²SCAN+rVV10 single point, 2 runs (10 atoms): 23 s (80 k-points) and 42 s (96 k-points) on 4 vCPUs (AMD EPYC).", "r²SCAN+rVV10 relaxation in a fixed cell, 12 runs (cell with vacuum): from 30 s (20 atoms, 9 k-points, 6 steps) to 8.9 min (100 atoms, 4 k-points, 11 steps) on 16 vCPUs (AMD EPYC), summing to 25 min.", "r²SCAN+rVV10 single point with band energies, 5 runs (cell with vacuum): from 2.4 min (30 atoms, 56 k-points, bands at 20 k-points) to 9.1 min (100 atoms, 6 k-points, bands at 14 k-points) on 16 vCPUs (AMD EPYC), summing to 21 min.", "r²SCAN+rVV10 single point with band energies, 2 runs (10 atoms, bands at 1 k-point): 15 s (48 k-points) and 21 s (60 k-points) on 4 vCPUs (AMD EPYC).", "HSE06 single point with band energies (10 atoms, 48 k-points, bands at 1 k-point): 32 s on 16 vCPUs (AMD EPYC).", "HSE06 single point, 3 runs (cell with vacuum): from 76 s (20 atoms, 9 k-points) to 2.4 min (40 atoms, 4 k-points) on 16 vCPUs (AMD EPYC), summing to 5.0 min.", "Together these used 31 vCPU-hours.", "These runs were for 6 cuts of its faces together."]}}